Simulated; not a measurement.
{"step": "CH3C(O)2CHC(CH)O* + O* → CH3C(O)2CHC(C)O* + OH*", "face": "Mo(110)", "about": "Part of a network of reactions for the thermal atomic layer deposition of Mo on itself. The slab was cut from the crystal at rev-vdW-DF2's lattice (a = 3.149 Å), and is 6.7 Å thick, with its lowest 50% of atoms held. In rev-vdW-DF2's tests of this slab with Cl, CO and an adatom, a finer k-mesh than the energies' moved an energy of adsorption by up to 0.03 eV (1.5%), a wider cell (where the site was the same) by 0.02 eV (0.8%), and more held layers by 0.02 eV (0.9%), where the percentages are of those energies' mean size. ", "method": "Plane-wave PAW DFT in our DFT code. rev-vdW-DF2 made the structures and vibrations, from starts that learned potentials proposed, and r²SCAN+rVV10, optB88-vdW and RPBE are single points on those structures. optB88-vdW is close kin to rev-vdW-DF2, so their agreement shows little, and RPBE has no dispersion, so it binds large fragments too weakly. A star marks what is adsorbed. Each fragment is alone in its cell on a clean face, where a film that grows is crowded and rough. Energies are electronic, with no zero-point energy unless they say so. The slab is Mo64, with its lowest 32 atoms held, in a cell of 1.12 nm² by 25 Å, with a dipole correction. Its k-mesh is 2×2 shifted for structures and 3×3 for energies, which are extrapolated from a Gaussian smearing of 0.2 eV. Each energy had a search for lower electronic states. rev-vdW-DF2's also tested for a magnet, and the other methods have spin only where it found one. Wavenumbers are with the slab held still, so by the reduced mass the stretch of a bond to one of its atoms is too low, by up to about half where that atom is much the lighter. Reactants and products are each at their lowest found, and apart, from runs that aren't among those timed here. Atoms count as bonded within 1.22 times the sum of their covalent radii plus 0.1 Å, and hollows of different stacking aren't told apart.", "search": "The learned potential PET-MAD began 18 scans and 40 guesses with the bonds half made, and refined the lowest, which it also tried at 24 other places. Another learned potential climbed from 32 copies of the lowest tops. DFT tried 4 of the lowest paths, and a lower one may exist. Moves between sites and conformers are taken to be faster than the step. One calculator jumped between all these structures, which is the likely cause of any warning on its trajectory's energy.", "known_errors": ["Against 15 barriers of small molecules on Ru, Rh, Ir and NiAl, derived from measurements (three are those of functionals that match molecular beams, one of them RPBE), the mean absolute error was 0.41 eV (46% of the mean size) in rev-vdW-DF2, 0.50 (55%) in r²SCAN+rVV10, 0.35 (39%) in optB88-vdW and 0.16 (18%) in RPBE. On average rev-vdW-DF2 put the 7 from the gas 0.56 eV (77%) too low, the 5 splittings on the surface 0.29 eV (31%) too low and the 3 recombinations 0.28 eV (22%) too high. In rev-vdW-DF2, 29 differences between them of over 0.2 eV (0.87 on average) were 58% off, and 86% had the right sign. So rev-vdW-DF2 missed our pass mark (0.2 eV and 25%, with differences under 50% off and 85% right in sign). RPBE met it. Trends between faces are barely tested. No measured case had a halogen, a precursor or a large ligand, or was on Mo or a silicide.", "A random 162 steps were searched again on PET-MAD alone, about three times as hard and from another seed. In rev-vdW-DF2 its top was over 0.1 eV lower (about 14% of a typical barrier) in 24, and that much higher in 11. Only 10 of the lower ones were converged saddles that lead to the products, and those were at most 0.5 eV lower.", "As a test of the program alone, VASP made r²SCAN+rVV10 single points on the same structures for 1099 steps of smaller fragments without spin. Its barriers differed from our DFT code's by a mean 0.004 eV (0.6% of their mean size), and by at most 0.03."], "outcome": "The top is a saddle that was converged on DFT's forces, with a negative curvature along its mode. DFT relaxations from its two sides gave the structures before and after it. Those could stop at 0.05 eV/Å, so either may be a shelf and no true minimum.", "top_above_the_reactants_eV": {"rev-vdW-DF2": 1.39, "r²SCAN+rVV10": 1.34, "optB88-vdW": 1.45, "RPBE": 1.48, "range": "0.14 eV, 10% of their mean size (0.11 eV without RPBE)"}, "reaction_energy_eV": {"rev-vdW-DF2": 0.8, "r²SCAN+rVV10": 0.78, "optB88-vdW": 0.82, "RPBE": 0.83, "range": "0.05 eV, 6% of their mean size (0.04 eV without RPBE)", "signs": "agree"}, "rates": {"about": "By transition-state theory, at kT/h over the highest in free energy of the top and the two sides, with no tunnelling, diffusion or count of equivalent paths. Where two fragments meet, a constant is per site, and is to be multiplied by both coverages. The adsorbate's atoms vibrate harmonically on a rigid slab, with imaginary modes and those under 50 cm⁻¹ raised to that, which understates the entropy of what is loosely bound.", "°C": [200, 300, 400], "forward": {"rev-vdW-DF2_zero_point_change_to_the_top_eV": -0.1, "rev-vdW-DF2_prefactor_over_the_top_at_300_°C_per_s": "6.6e+12", "log10_rate_constant_per_s": {"rev-vdW-DF2": [-1.0, 1.4, 3.2], "r²SCAN+rVV10": [-0.4, 1.9, 3.6], "optB88-vdW": [-1.7, 0.9, 2.7], "RPBE": [-2.0, 0.6, 2.5], "range": [1.6, 1.3, 1.1], "range_without_RPBE": [1.3, 1.0, 0.9]}}, "backward": {"rev-vdW-DF2_zero_point_change_to_the_top_eV": -0.14, "rev-vdW-DF2_prefactor_over_the_top_at_300_°C_per_s": "4.4e+12", "log10_rate_constant_per_s": {"rev-vdW-DF2": [7.8, 8.6, 9.2], "r²SCAN+rVV10": [8.1, 8.9, 9.5], "optB88-vdW": [7.3, 8.3, 8.9], "RPBE": [7.1, 8.1, 8.8], "range": [1.0, 0.8, 0.7], "range_without_RPBE": [0.8, 0.6, 0.6]}}}, "in_rev-vdW-DF2": {"apart": {"CH3C(O)2CHC(CH)O*": "C to 3 Mo; C to 2 Mo; O to 2 Mo (×3); C to 1 Mo", "O*": "O to 3 Mo", "CH3C(O)2CHC(C)O*": "C to 4 Mo; C to 2 Mo; O to 2 Mo (×3); C to 1 Mo", "OH*": "O to 3 Mo"}, "along_the_path": {"before": {"eV_against_the_top_on_the_structures_mesh": -1.06, "parting_C1–H2_Å": 1.1, "forming_H2–O14_Å": 2.28, "bonded": "C to 3 Mo (×2); O to 2 Mo (×3); C to 1 Mo; O to 3 Mo"}, "top": {"eV_against_the_top_on_the_structures_mesh": 0.0, "parting_C1–H2_Å": 1.51, "forming_H2–O14_Å": 1.18, "bonded": "C to 3 Mo (×2); H to 1 Mo; O to 2 Mo (×3); C to 1 Mo; O to 3 Mo"}, "after": {"eV_against_the_top_on_the_structures_mesh": -0.28, "parting_C1–H2_Å": 2.53, "forming_H2–O14_Å": 0.98, "bonded": "C to 3 Mo (×2); O to 2 Mo (×4); C to 1 Mo"}}, "at_the_top": {"bonds_to_the_slab_Å": {"C1–Mo(s)": [2.12, 2.16, 2.34], "H2–Mo(s)": [2.12], "C3–Mo(s)": [2.34, 2.65, 2.65], "O4–Mo(s)": [2.13, 2.18], "C5–Mo(s)": [2.38], "O12–Mo(s)": [2.12, 2.14], "O13–Mo(s)": [2.08, 2.24], "O14–Mo(s)": [2.08, 2.1, 2.29]}, "own_bonds_Å": {"C1–C3": 1.42, "C3–O4": 1.39, "C3–C5": 1.45, "C5–C7": 1.53, "C7–C8": 1.51, "C7–O12": 1.43, "C7–O13": 1.47, "H2–O14": 1.18}, "bader_charge_e": -3.52, "bader_charges_e": {"C1": -0.87, "C3": 0.4, "O4": -1.06, "C5": -0.23, "C7": 0.85, "C8": 0.04, "O12": -1.06, "O13": -1.06, "O14": -1.14}, "work_function_eV": {"clean": 4.84, "with_it": 4.36}, "d_band_centre_of_the_bonded_atoms_when_clean_eV": -0.21, "largest_move_of_a_slab_atom_Å": 0.24, "wavenumbers_cm-1": "1313i 124 164 198 213 240 246 300 305 342 386 404 409 441 460 485 489 496 588 599 620 660 743 756 826 847 906 933 1044 1088 1149 1156 1240 1348 1353 1381 1424 1427 2954 3033 3036 3038", "structure_Å": "C1 0.00 0.00 1.52; H2 -0.48 1.40 1.79; C3 1.11 -0.74 1.99; O4 1.00 -2.11 1.78; C5 2.41 -0.15 2.21; H6 2.41 0.78 2.80; C7 3.69 -0.98 2.39; C8 4.08 -1.20 3.84; H9 5.01 -1.78 3.88; H10 4.23 -0.23 4.34; H11 3.28 -1.75 4.36; O12 3.62 -2.24 1.71; O13 4.80 -0.35 1.68; O14 -0.91 2.43 1.38; Mo(s) -0.44 -1.85 0.16; Mo(s) -1.42 0.62 0.07; Mo(s) 1.54 0.62 0.14; Mo(s) 2.27 -2.15 0.08; Mo(s) 5.07 -1.98 0.17; Mo(s) 4.14 0.75 0.04; Mo(s) -2.31 3.26 0.06; Mo(s) 0.54 3.14 0.06"}}, "run_times": ["a search for a fragment's poses with the learned potential PET-MAD (77 atoms): 445 s on 16 vCPUs (AMD EPYC).", "a search for a step's saddles with the learned potential PET-MAD (78 atoms): 350 s on 16 vCPUs (AMD EPYC).", "rev-vdW-DF2 search for a saddle and its ends in our DFT code, with the learned potential PET-MAD choosing the steps, 2 runs (78 atoms): 360 to 925 s each on 16 vCPUs (AMD EPYC).", "rev-vdW-DF2 relaxation of a slab in our DFT code (64 atoms): 29 s on 16 vCPUs (AMD EPYC).", "rev-vdW-DF2 single point on a slab in our DFT code, with a search for lower electronic states, 3 runs (64 to 78 atoms): 20 to 345 s each on 16 vCPUs (AMD EPYC).", "r²SCAN+rVV10 single point on a slab in our DFT code, with a search for lower electronic states, 2 runs (64 to 78 atoms): 166 to 184 s each on 16 vCPUs (AMD EPYC).", "optB88-vdW single point on a slab in our DFT code, with a search for lower electronic states, 2 runs (64 to 78 atoms): 41 to 99 s each on 16 vCPUs (AMD EPYC, Intel Xeon).", "RPBE single point on a slab in our DFT code, with a search for lower electronic states, 2 runs (64 to 78 atoms): 45 to 47 s each on 16 vCPUs (AMD EPYC).", "searches for saddles and their ends with a learned potential, and not DFT (78 atoms): 15 s on one shared H100.", "rev-vdW-DF2 force constants of an adsorbate by finite differences in our DFT code, 3 runs (78 atoms): 421 to 1,138 s each on 16 vCPUs (AMD EPYC, Intel Xeon)."]}